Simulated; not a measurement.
{"formula": "K3Li2CuF8", "space_group": "P-3m1", "property": "effective masses", "method": {"name": "r²SCAN without spin–orbit coupling or phonons, as the bare bands' conductivity masses, averaged over each edge's carriers at 300 K", "program": "The DFT code and BoltzTraP2 26.3.1"}, "notes": ["A carrier's mass is the harmonic mean over directions.", "The distance to the next band is the least at one k-point, among the states within 0.1 eV of the edge.", "The masses are averaged over magnetic domains.", "The moments are held in their order, which a real crystal may have lost at 300 K. Another order, even of nearly the same energy, can halve or double a heavy mass.", "Values are capped at 50 mₑ. A heavier mass is only rough, and the interpolation's noise can make it far too light.", "The remaining notes are on the crystal's structure and ground state.", "r²SCAN can choose the wrong magnetic order, or give one to a crystal that really has none."], "caution": "Some of these results are doubtful; see the notes after them.", "values": {"electron_mass_mₑ": 22, "electron_masses_by_direction_mₑ": {"in the ab plane": 15, "along c": "over 50"}, "electron_density_of_states_mass_mₑ": 18, "effective_density_of_conduction_states_at_300_K_per_cm3": 1.9e+21, "distance_to_the_next_conduction_band_of_its_spin_eV": 0.0, "hole_mass_mₑ": 20, "hole_masses_by_direction_mₑ": {"in the ab plane": 14, "along c": "over 50"}, "hole_density_of_states_mass_mₑ": 18, "effective_density_of_valence_states_at_300_K_per_cm3": 2e+21, "distance_to_the_next_valence_band_of_its_spin_eV": 0.0}, "structure": {"cell": {"a": 5.556, "c": 7.335}, "sites": [["K", "1a", 0, 0, 0], ["K", "2d", "1/3", "2/3", 0.3373], ["Li", "2d", "1/3", "2/3", 0.7745], ["Cu", "1b", 0, 0, 0.5], ["F", "2d", "1/3", "2/3", 0.007], ["F", "6i", 0.1592, 0.8408, 0.6512]], "relaxed_in": "r²SCAN", "starting_structure": "a calculated one from the Alexandria database"}, "ground_state": {"method": "r²SCAN", "program": "dft", "energy_above_hull_meV_per_atom": 74, "magnetic_order": "antiferromagnetic"}, "notes_on_the_results": {"notes": ["Electrons: 14.6 mₑ in the ab plane and 880 along c, with a harmonic mean of 21.7. Their density-of-states mass, with all bands and valleys, is 17.8 mₑ. At the edge's own wavevector, the next band of its spin lies 0.08 eV higher. Among the states within 0.1 eV of the edge, that vertical distance falls to zero.", "Holes: 13.6 mₑ in the ab plane and 1300 along c, with a harmonic mean of 20.3. Their density-of-states mass, with all bands and valleys, is 18.3 mₑ. At the edge's own wavevector, the next band of its spin lies 0.07 eV lower. Among the states within 0.1 eV of the edge, that vertical distance falls to zero.", "The gap of these bands, 0.69 eV, is well under HSE06's, 2.18, but HSE06 can overstate the gaps of such compounds, so either may be the nearer.", "The magnetic cell is twice as large as the crystal's primitive cell. That folds the bands, so the next band can be the same one, brought from another wavevector.", "The remaining notes are on the crystal's structure and ground state.", "Without a U, the gap in r²SCAN of a compound with moments on an open d shell can be several times too narrow."], "on_the_method": {"known_error": "We have no test on magnets or on bands as narrow as its electrons' and holes', whose masses depend strongly on the functional, and whose real carriers often hop as small polarons."}}, "run_times": {"this_property": ["r²SCAN single point with band energies, 5 runs (28 atoms, 144 k-points, spin-polarised): from 17 s (bands at 2 k-points) to 3.0 min (bands at 320 k-points) on 16 vCPUs (Intel Xeon), summing to 8.8 min.", "BoltzTraP2, band interpolation and Boltzmann transport (28 atoms, 16 bands, 253 irreducible k-points): 8 s on 4 vCPUs (Intel Xeon).", "Together these used 2.4 vCPU-hours."]}}